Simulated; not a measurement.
{"material": "amorphous Ge₇₅Nb₁₈Bi₇ oxide", "family": "optical oxide films and glasses", "design": {"base": "Ge", "second": "Bi", "second_percent": 7, "third": "Nb", "third_percent": 18, "fourth": null, "fourth_percent": 0}, "nominal_atomic_percent": {"Bi": 2.29, "Ge": 24.55, "Nb": 5.89, "O": 67.27}, "method": "One cell of this glass, which learned potentials quenched from the melt and DFT then relaxed. One cell's values scatter about the glass's. Springs kept the hot anions from pairing. So fast a quench leaves more disorder than a real glass has, and the composition may really crystallise or unmix. VASP then calculated the cells in r²SCAN+rVV10 at one k-point, without spin. A cell counts as relaxed if no force is over 0.15 eV/Å. A learned potential proposes how the ions follow a strain or a field, and directions in which it slides are pinned. That can leave one cell's modulus a fifth too high. The moduli are Voigt's averages, an upper bound. Neighbours are counted within 1.32 times the cation's usual distance to its three nearest anions, and their means are over the cations. The mean bond length averages each kind of bond's median. The formation energy is from the elements' crystals and molecules, whose runs had their own cutoff and k-meshes, with no correction. The electrons' responses are plain r²SCAN's. The spectrum is of independent electrons on a finer mesh, with the empty bands raised by HSE06's shift. Tauc's line is fitted where α is 30,000 to 200,000 per cm, and no gap is given where it ends well below the cells' lowest transitions. The index is at 633 nm, from ε∞ in a finite field, with that spectrum's dispersion.", "check_against_measurements": {"summary": "Against measurements on dense films and bulk glasses of oxides and oxynitrides, this method's mean error, and its root-mean-square error in a change, were: density 1% low and 5% (45 cases); Young's modulus 18% low and 21% (29 cases); index 1% high and 3% (34 cases); dielectric constant κ 3% low and 37% (76 cases); Tauc gap 13% low and 23% (31 cases, and 1 with no value). Over amorphous materials of all sorts, they were 1% high and 2% for 50 bond lengths, and 1% high and 13% for 53 coordination numbers. No formation energy or thermal conductivity was compared.", "properties": {"density": {"bar": "met", "least_change_taken_as_resolved": "12%"}, "Young's modulus": {"bar": "missed, with an error in a change of 21% (23% among films), against a bar of 11% and 64% for predicting no change", "least_change_taken_as_resolved": "26%"}, "refractive index": {"bar": "missed, with an error in a change of 4.1% among films, against a bar of 3.5% and 19% for predicting no change", "least_change_taken_as_resolved": "7%"}, "dielectric constant κ": {"bar": "missed, with an error in a change of 37% (45% among films), against a bar of 15% and 90% for predicting no change", "least_change_taken_as_resolved": "57%"}, "Tauc gap": {"bar": "missed, with an error in a change of 23%, against a bar of 9% and 39% for predicting no change", "least_change_taken_as_resolved": "26%"}, "mean bond length": {"bar": "missed, with an error in a change of 2.7% among films, against a bar of 2% and 22% for predicting no change", "least_change_taken_as_resolved": "4%"}, "mean coordination number": {"bar": "missed, with an error in a change of 13% (15% among films), against a bar of 10% and 69% for predicting no change", "least_change_taken_as_resolved": "17%"}}}, "atoms_in_the_cell": {"Bi": 2, "Ge": 24, "Nb": 6, "O": 66}, "density_g_per_cm3": 3.929, "youngs_modulus_gpa": 44.881, "mean_coordination": 4.375, "mean_bond_length_angstrom": 1.83, "formation_energy_ev_per_atom": -1.913, "static_dielectric_constant": 7.756, "refractive_index": 1.74, "tauc_gap_ev": 4.721, "bulk_modulus_gpa": 29.057, "shear_modulus_gpa": 18.059, "electronic_dielectric_constant": 2.934, "hse06_gap_between_levels_at_gamma_ev": 3.757, "failures": [], "structure_from_the_learned_potential": {"cubic_cell_side_angstrom": 11.768, "positions_angstrom": {"Bi": [[0.667, 6.473, 4.197], [10.139, 2.174, 9.965]], "Ge": [[8.185, 2.65, 4.686], [7.759, 7.709, 1.001], [5.911, 1.236, 6.292], [6.372, 4.835, 9.484], [9.778, 9.291, 2.649], [8.992, 5.33, 11.341], [1.349, 0.548, 4.437], [5.207, 4.104, 4.742], [3.332, 11.152, 2.197], [3.45, 5.923, 6.343], [7.335, 8.332, 3.941], [11.733, 0.46, 1.56], [6.004, 11.565, 1.098], [3.235, 1.023, 9.194], [3.59, 6.256, 10.766], [8.908, 0.472, 2.374], [0.596, 0.706, 7.519], [1.031, 8.933, 1.756], [5.266, 8.183, 7.902], [5.332, 10.105, 5.259], [5.379, 8.75, 11.06], [3.541, 8.174, 3.07], [9.955, 4.079, 6.903], [2.378, 1.84, 0.331]], "Nb": [[0.881, 5.128, 8.435], [0.104, 7.427, 10.576], [3.326, 4.745, 2.157], [7.167, 5.901, 6.535], [2.818, 2.872, 6.38], [6.351, 1.422, 9.901]], "O": [[2.44, 1.849, 4.84], [0.673, 10.621, 1.36], [4.935, 5.825, 9.72], [2.185, 6.808, 5.538], [3.708, 2.02, 7.796], [11.592, 4.726, 6.826], [6.766, 7.24, 7.772], [0.668, 11.68, 5.909], [6.657, 8.024, 2.355], [10.354, 6.452, 11.135], [5.382, 10.181, 0.247], [11.313, 8.506, 2.647], [9.811, 10.952, 3.22], [4.014, 7.77, 11.534], [5.498, 9.537, 6.868], [9.029, 8.929, 1.111], [2.029, 6.282, 9.992], [9.397, 3.392, 8.365], [7.067, 4.072, 4.858], [1.168, 2.383, 7.093], [6.91, 7.958, 11.279], [7.383, 1.262, 5.351], [10.071, 0.718, 1.079], [2.808, 2.969, 1.576], [4.697, 0.276, 9.69], [7.805, 5.611, 10.05], [0.651, 1.554, 0.38], [8.59, 2.041, 3.085], [3.883, 7.218, 7.494], [8.122, 1.098, 10.013], [6.032, 3.251, 10.124], [4.908, 4.059, 3.037], [6.377, 1.309, 7.928], [1.766, 8.1, 3.268], [7.022, 7.067, 5.045], [1.14, 7.782, 0.48], [0.223, 1.068, 3.199], [6.016, 1.162, 0.071], [2.777, 2.203, 10.448], [5.168, 5.592, 5.774], [3.039, 0.263, 0.736], [4.927, 2.641, 5.731], [5.153, 9.065, 9.376], [1.65, 5.208, 2.843], [8.274, 6.046, 1.045], [2.668, 4.728, 7.495], [9.393, 3.689, 11.435], [3.124, 9.41, 1.785], [9.686, 3.135, 5.427], [8.98, 5.549, 6.591], [4.037, 6.588, 2.71], [1.892, 0.081, 8.585], [9.067, 8.308, 3.896], [0.298, 3.921, 9.55], [11.431, 9.029, 10.21], [4.987, 11.548, 2.561], [6.873, 9.933, 4.465], [3.567, 5.155, 0.366], [4.893, 11.762, 5.556], [2.376, 11.129, 3.657], [7.567, 11.317, 1.801], [10.855, 0.786, 8.236], [11.733, 6.697, 8.719], [4.278, 8.981, 4.408], [6.54, 4.558, 7.759], [3.26, 4.379, 5.128]]}}, "structure_relaxed_by_dft": {"cubic_cell_side_angstrom": 11.685, "positions_angstrom": {"Bi": [[0.562, 6.428, 4.124], [10.099, 2.132, 9.976]], "Ge": [[8.12, 2.626, 4.68], [7.674, 7.673, 0.967], [5.815, 1.27, 6.318], [6.347, 4.816, 9.406], [9.727, 9.233, 2.574], [8.936, 5.275, 11.298], [1.287, 0.587, 4.386], [5.183, 4.117, 4.666], [3.291, 11.086, 2.188], [3.399, 5.908, 6.251], [7.269, 8.334, 3.9], [11.654, 0.463, 1.474], [5.948, 11.519, 1.136], [3.278, 0.917, 9.082], [3.571, 6.209, 10.71], [8.869, 0.493, 2.342], [0.601, 0.672, 7.505], [1.067, 8.851, 1.702], [5.213, 8.133, 7.845], [5.291, 10.081, 5.23], [5.313, 8.714, 10.987], [3.526, 8.095, 3.064], [9.892, 4.022, 6.908], [2.393, 1.815, 0.261]], "Nb": [[0.897, 5.06, 8.4], [0.106, 7.368, 10.486], [3.276, 4.674, 2.159], [7.127, 5.876, 6.485], [2.819, 2.866, 6.329], [6.342, 1.422, 9.881]], "O": [[2.353, 1.919, 4.77], [0.664, 10.536, 1.308], [4.916, 5.822, 9.643], [2.048, 6.748, 5.535], [3.761, 1.848, 7.637], [11.538, 4.647, 6.784], [6.702, 7.166, 7.772], [0.619, 11.63, 5.86], [6.565, 7.995, 2.322], [10.285, 6.407, 11.097], [5.345, 10.121, 0.293], [11.235, 8.387, 2.539], [9.817, 10.895, 3.155], [3.991, 7.701, 11.523], [5.552, 9.476, 6.819], [8.943, 8.902, 1.044], [2.029, 6.221, 9.895], [9.325, 3.373, 8.386], [7.044, 4.083, 4.837], [1.223, 2.344, 7.146], [6.858, 7.928, 11.139], [7.249, 1.254, 5.294], [9.985, 0.733, 0.997], [2.768, 2.896, 1.563], [4.745, 0.199, 9.627], [7.798, 5.571, 9.967], [0.658, 1.525, 0.259], [8.567, 2.053, 3.071], [3.81, 7.213, 7.399], [8.092, 1.047, 10.048], [6.008, 3.251, 10.092], [4.904, 3.973, 2.962], [6.422, 1.37, 7.912], [1.748, 8.035, 3.254], [6.981, 7.094, 5.043], [1.202, 7.678, 0.438], [0.214, 1.117, 3.101], [5.926, 1.218, 0.134], [2.831, 2.161, 10.295], [5.141, 5.599, 5.705], [3.029, 0.229, 0.689], [4.88, 2.681, 5.691], [4.987, 9.009, 9.316], [1.586, 5.154, 2.783], [8.182, 6.007, 1.065], [2.692, 4.665, 7.43], [9.332, 3.631, 11.454], [3.096, 9.338, 1.773], [9.626, 3.04, 5.454], [8.938, 5.503, 6.556], [4.02, 6.493, 2.75], [1.907, 11.661, 8.526], [9.005, 8.266, 3.833], [0.284, 3.88, 9.537], [11.34, 8.985, 10.186], [4.935, 11.489, 2.603], [6.818, 9.951, 4.392], [3.533, 5.079, 0.366], [4.78, 0.022, 5.599], [2.328, 11.071, 3.642], [7.521, 11.245, 1.811], [10.776, 0.764, 8.232], [11.632, 6.627, 8.645], [4.247, 8.917, 4.404], [6.484, 4.506, 7.682], [3.23, 4.381, 5.021]]}}, "run_times": ["melt and quench on the learned potential PET-MAD-S 1.6 (with VASP's single points, to correct its pressure), 6 runs (97 to 101 atoms): 6,207 to 7,832 s each on 4 vCPUs (AMD EPYC).", "r²SCAN+rVV10 relaxation in VASP, 6 runs (97 to 101 atoms): 1,053 to 3,603 s each on 16 vCPUs (AMD EPYC, Intel Xeon).", "r²SCAN response to a field in VASP, 4 runs (97 to 101 atoms): 2,639 to 4,240 s each on 16 vCPUs (AMD EPYC, Intel Xeon).", "r²SCAN+rVV10 force constants in VASP, 4 runs (97 to 101 atoms): 1,643 to 2,216 s each on 16 vCPUs (AMD EPYC, Intel Xeon).", "r²SCAN+rVV10 elastic constants in VASP, 6 runs (97 to 101 atoms): 2,026 to 3,135 s each on 16 vCPUs (AMD EPYC, Intel Xeon).", "HSE06 levels in VASP, 4 runs (97 to 101 atoms): 282 to 354 s each on 16 vCPUs (AMD EPYC, Intel Xeon).", "r²SCAN optical spectrum in VASP, 4 runs (97 to 101 atoms): 809 to 1,675 s each on 16 vCPUs (AMD EPYC, Intel Xeon).", "r²SCAN response to a field in VASP (again, by damped steps, as the Born charges had missed their sum rule) (98 atoms): 5,248 s on 16 vCPUs (AMD EPYC)."]}